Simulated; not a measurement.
{"formula": "Rb3CmO4", "space_group": "P2/c", "property": "effective masses", "method": {"name": "r²SCAN without spin–orbit coupling or phonons, as the bare bands' conductivity masses, averaged over each edge's carriers at 300 K", "program": "The DFT code and BoltzTraP2 26.3.1", "known_error": "We have no test on magnets or on bands as narrow as its electrons', whose masses depend strongly on the functional, and whose real carriers often hop as small polarons."}, "notes": ["A carrier's mass is the harmonic mean over directions.", "The distance to the next band is the least at one k-point, among the states within 0.1 eV of the edge.", "A density-of-states mass is that of one band with both spins which would hold as many carriers.", "The moments are held in their order, which a real crystal may have lost at 300 K. Another order, even of nearly the same energy, can halve or double a heavy mass.", "Values are capped at 50 mₑ. A heavier mass is only rough, and the interpolation's noise can make it far too light.", "In reality an actinide's 5f bands are much changed by spin–orbit coupling and by correlation, which are left out, so the figures for any edge that is made of them are only a rough guide.", "Coordinates of k are in the reciprocal axes of the conventional cell.", "The remaining notes are on the crystal's structure and ground state.", "Nearly all the compounds of Cm from which the hull is built are copies of like elements' compounds, so a missing competing phase is likelier than usual.", "A partly filled 5f shell has several states in r²SCAN, and a calculation can end in one that is up to 0.1 eV per atom above the lowest, with another gap and another ranking of the magnetic orders.", "The ground state's moments on curium are the spins alone, without the orbital moments that spin–orbit coupling brings. The real moments on curium, and their order, may be quite different, or they may vanish.", "r²SCAN puts the filled 5f levels of curium too high and the empty ones too low, so the real gap may be much wider than r²SCAN's, as it was by 1.5 to 2 eV in our tests of three dioxides.", "r²SCAN can choose the wrong magnetic order, or give one to a crystal that really has none."], "caution": "Some of these results are doubtful; see the notes after them.", "structure": {"cell": {"a": 6.898, "b": 7.736, "c": 6.38, "beta": 109.58}, "sites": [["Rb", "2e", 0, 0.1154, 0.25], ["Rb", "2e", 0, 0.6405, 0.25], ["Rb", "2f", 0.5, 0.3862, 0.25], ["Cm", "2f", 0.5, 0.8929, 0.25], ["O", "4g", 0.3002, 0.2966, 0.576], ["O", "4g", 0.3239, 0.0829, 0.0238]], "relaxed_in": "r²SCAN", "starting_structure": "a guess, made by putting other elements into another crystal's structure, with its cell estimated from like compounds, by learned potentials and a fit to DFT's volumes"}, "values": {"electron_mass_mₑ": 4.1, "electron_masses_by_direction_mₑ": {"at 12° from [101]": 2.7, "along b": 4.5, "at 8° from [10−1]": 7.2}, "electron_density_of_states_mass_mₑ": 2.3, "effective_density_of_conduction_states_at_300_K_per_cm3": 8.9e+19, "conduction_bottom_at": "zone-boundary point k = (0, 0.5, 0)", "distance_to_the_next_conduction_band_of_its_spin_eV": 0.04, "distance_to_the_conduction_bottom_of_the_other_spin_eV": 1.98, "hole_mass_mₑ": 2.6, "hole_masses_by_direction_mₑ": {"at 18° from c": 1.0, "at 18° from the normal to the bc plane": 5.1, "along b": "over 50"}, "hole_density_of_states_mass_mₑ": 2.9, "effective_density_of_valence_states_at_300_K_per_cm3": 1.3e+20, "valence_top_at": "zone-boundary point k = (0, 0.5, 0)", "distance_to_the_next_valence_band_of_its_spin_eV": 0.39, "distance_to_the_valence_top_of_the_other_spin_eV": 1.05}, "ground_state": {"method": "r²SCAN", "program": "dft", "energy_above_hull_meV_per_atom": 0, "magnetic_order": "ferromagnetic", "kind_of_order_is_decided_in_this_method": false}, "notes_on_the_results": {"notes": ["Holes, whose edge lies at the zone-boundary point k = (0, 0.5, 0): 1.04 mₑ at 18° from c, 5.10 at 18° from the normal to the bc plane and 900 along b, with a harmonic mean of 2.59. Their density-of-states mass, that of one band with both spins which would hold as many carriers as all their valleys do, is 2.95 mₑ. At the edge's own wavevector, the next band of its spin lies 0.60 eV lower. Among the states within 0.1 eV of the edge, that vertical distance falls to about 0.39 eV. The other spin's edge lies about 1.05 eV lower.", "The gap of these bands, 0.58 eV, is well under HSE06's, 1.73, so their edges may be other states than the real ones, or have other shapes.", "The remaining notes are on the crystal's structure and ground state.", "The magnetic order is undecided, since the lowest states are too close to rank with confidence.", "The gap depends on the order: in r²SCAN and on the same k-points, another state, with opposed spins and no net moment, has a gap that is 0.06 eV wider."]}, "run_times": {"this_property": ["r²SCAN single point with band energies, 5 runs (16 atoms, 160 k-points, spin-polarised): from 72 s (bands at 320 k-points) to 2.4 min (bands at 279 k-points) on 16 vCPUs, summing to 8.0 min.", "BoltzTraP2, band interpolation and Boltzmann transport (16 atoms, 6 bands, 571 irreducible k-points): 7 s on 4 vCPUs (AMD EPYC).", "Together these used 2.1 vCPU-hours."]}}